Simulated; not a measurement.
{"formula": "SrMg3In9", "space_group": "C2/m", "property": "Bader charges", "method": {"name": "r²SCAN, with Bader's analysis of the density", "program": "our DFT code", "known_error": "In our tests on over 100 crystals, our DFT code's and VASP's mean charges of an element differed by 0.01 e in the median, and by about 0.3 e at most, in perchlorates, where our DFT code's match a calculation with all the electrons."}, "notes": ["Sites are numbered by element in the order of the structure's list, and are given only where an element's atoms differ by 0.05 e or more.", "A Bader charge is not an oxidation state: in a salt it's usually smaller, and in an alloy it also counts how the atoms share the space.", "Our own script averages the atoms' charges, and gives any maximum of the density on a bond between two like atoms of a non-metal or metalloid to those atoms.", "Electrons between the atoms, as in an electride, count as an atom's unless the density has a maximum there."], "structure": {"cell": {"a": 6.211, "b": 15.031, "c": 7.766, "beta": 112.29}, "sites": [["Sr", "2a", 0, 0, 0], ["Mg", "2d", 0, 0.5, 0.5], ["Mg", "4e", 0.25, 0.25, 0], ["In", "2c", 0, 0, 0.5], ["In", "8j", 0.0992, 0.3903, 0.2166], ["In", "8j", 0.1757, 0.1762, 0.3472]], "relaxed_in": "r²SCAN", "starting_structure": "a calculated one from the Alexandria database"}, "values": {"mean_charges_e": {"Sr": 1.38, "Mg": 1.44, "In": -0.63}, "charges_of_unlike_sites_e": {"In1": -0.46, "In2": -0.75, "In3": -0.56}, "mean_basin_volumes_Å3": {"Sr": 22.5, "Mg": 8.0, "In": 32.1}}, "ground_state": {"method": "r²SCAN", "program": "our DFT code", "energy_above_hull_meV_per_atom": 45, "magnetic_order": "none"}, "run_times": {"this_property": ["Our DFT code, r²SCAN single point with Bader charges (13 atoms, 324 k-points): 23 s on 16 vCPUs (AMD EPYC)."]}}